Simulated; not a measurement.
{"film": "amorphous In–Ga–Zn oxide (In:Ga:Zn = 1:3:2)", "defect": "one H in an oxygen vacancy", "method": "Plane-wave PAW DFT in VASP 6.6.1, with the potentials In_d, Ga_d_GW, Zn, O and H, at 450 eV, in a periodic amorphous cell of about 72 metal atoms, made self-consistent at the one k-point (¼, ¼, ¼). Each run begins with a rough one in PBEsol, which in a charged cell gives a BRMIX warning, as it starts from neutral atoms. Every run is a single point at a structure that r²SCAN relaxed in our DFT code, in a cell that a learned potential had quenched. A defect's structure is a minimum from a search about one site. It needn't be the lowest there, nor its charge the stable one. The cell has one defect for about 100 O, and a uniform background cancels any charge. Its O are matched to the perfect film's by the least movement, which also names any vacant site, and a distance from the defect is from the nearest of that site and its H. r²SCAN and LAK are meta-GGAs, and HSE06 is a screened hybrid. A shift is a core electron's binding energy, as XPS sees it, less its element's mean in the perfect cell. An initial-state shift has no hole, and is that of the depth of r²SCAN's 1s level, for the metals too. A shift with the hole comes from the cost in total energy of taking an electron from one atom's O 1s, In 3d, Ga 2p or Zn 2p shell and out of the cell, while the valence electrons relax, without spin, and the atoms and the other core electrons are held. That cost less the 1s level's depth is set against its mean over eight O, or two atoms of that metal, drawn at random from the perfect cell, and the difference is added to the initial-state shift. A defect's cell is aligned with the perfect one on the levels of the half of the atoms that lie furthest from the defect. The atoms described are any hydroxyl's O, the nearest metal to any H on metal and, where electrons are trapped, the nearby metal or pair of metals whose spheres gain most s electrons in r²SCAN. Beside an H, those must also match the metals that hold the electrons in our DFT code. If that leaves no O or no metal, the most changed one is added, which is that within 4 Å whose 1s level the defect moves most, up or down. In, Ga and Zn count as bonded to O within 2.65, 2.35 and 2.5 Å, and to H within 2.45, 2.2 and 2.25, and H to O within 1.3.", "film's_making": "The film is modelled by 8 cubic, periodic and stoichiometric cells of 168 atoms, with no surface and no hydrogen of their own. A learned potential cooled each from a melt, at 10 K/ps from 1,900 to 700 K, at no pressure. r²SCAN relaxed the cells to zero pressure, though a cube keeps a shear stress of about 1 GPa, and aged them: it put a vacancy (neutral, and +2) or a proton at each O, or a hydride beside each metal atom, relaxed, undid that and relaxed again, and kept any form that was over 0.04 eV lower with no O–O or metal–metal bond. A wider search can still find lower ones. A sputtered or ALD film isn't made so, and its structure may differ.", "known_errors": "An initial-state shift can have the wrong sign beside a defect: in our first 450 or so defects, r²SCAN's hole added 0.4 to 1.0 eV at a hydroxyl, and took 0.3 to 1.0 eV from a metal with trapped electrons, 0.2 ± 0.1 from a hydride's metal and 0.1 ± 0.2 from an O beside a vacancy. Beside a charged defect that was alone, with no free carriers, the shifts would be roughly 0.2 eV higher for each positive charge and lower for each negative one, which can be 100% of them, and that isn't added. The few drawn atoms leave the zero of the shifts with a hole unsure by about 0.04 eV, or 8% of a shift of 0.5 eV. In five defects' cells, a cutoff of 600 eV or four k-points moved r²SCAN's shifts by at most 0.01 eV, or 2% of their mean size. Between gases, such shifts were within about 5% of those of PySCF with all electrons, though each metal had only two or three gases. No larger cell was tried, and no second code has repeated a film.", "lab_check": "Against hydroxyls' measured O 1s shifts in eight crystalline hydroxides and oxyhydroxides, r²SCAN's were 14% (0.16 eV) off on average, mostly too small, which passes our bar of 25%. LAK's and HSE06's were 12% off. In amorphous InGaZnO₄, ZnGa₂O₄ and ZnAl₂O₄, seven separations of O 1s from a metal's line, less the same in that metal's own oxide, were 92% (0.23 eV) off in r²SCAN, which misses that bar, though the sources themselves scatter by 0.1 to 0.3 eV. The shifts of metal–metal bonds in GaSe and InSe had the right sign and were 33% too small, but are too few for a test. No shift at a vacancy or a hydride was checked.", "series": "XPS shifts: single H atoms in oxygen vacancies in amorphous In–Ga–Zn oxide (In:Ga:Zn = 1:3:2)", "cell": {"name": "cell 3, site 142", "atoms_with_no_defect": "In12 Ga36 Zn24 O96", "side_Å": 12.78, "film's_density_g/cm³": 5.48}, "charge": "−1", "hydrogen_is": "H on metal", "metals_about_the_vacant_site_in_the_perfect_film": "In2GaZn", "atoms_within_4_Å_of_the_defect_or_described_below,_by_their_numbers_in_this_cell,_xyz_in_Å": "the vacant site: -0.11 0.12 0.02; H 167: 0.00 0.00 0.00; Ga 28: -0.90 -1.46 -0.16; In 9: 1.34 0.56 -1.12; O 127: -2.54 -0.74 -0.03; Zn 48: -2.42 1.00 -0.83; O 114: -1.53 2.31 0.35; O 115: 1.98 -1.84 -0.50; O 149: -0.51 -2.60 1.20; O 82: -0.60 -2.28 -1.75; O 129: 0.83 2.62 -1.25; In 11: -0.72 1.34 2.71; O 125: 0.92 -0.11 3.01; O 95: 0.89 0.49 -3.13; O 122: -2.07 0.31 -2.64; O 102: -2.31 0.04 2.59; O 83: 3.34 0.60 -0.60; O 152: 0.93 2.52 2.46; Ga 21: -0.63 3.63 -0.69; In 6: 1.47 -3.16 1.31; Ga 34: 2.30 1.18 2.79; In 4: -0.85 1.79 -3.47; Ga 17: -3.52 -1.02 1.61; Ga 31: 3.71 -1.25 -0.56; In 5: 1.23 -3.19 -2.01; Zn 71: 3.71 1.78 0.99", "about_this_form": ["A wider search in r²SCAN has since found a lower form at this site and charge.", "In r²SCAN this form's highest filled level lies over the conduction edge or within 0.3 eV of it, so in a larger cell the band may take its electrons.", "Its H is bonded as at charge +1, and metals nearby trap the two further electrons. Except in Ga-rich films with no In, such forms nearly always lie over their site's form at +1 in HSE06, even with the Fermi level at the conduction edge."], "atoms": [{"line": "O 1s of atom 115", "is": "the most changed O within 4 Å", "neighbours_(and_how_many_O_each_metal_has)": "Ga at 1.83 Å (4 O), In at 2.16 Å (5 O), In at 2.30 Å (5 O), In at 2.55 Å (4 O)", "from_the_defect_Å": 2.75, "in_the_perfect_film": "Ga at 1.82 Å (4 O), In at 2.09 Å (5 O), In at 2.23 Å (5 O)", "moved_from_there_Å": 0.18, "initial-state_shift_in_r²SCAN_eV": 0.53, "of_which_the_change_from_the_perfect_film_eV": 0.49, "shift_with_the_hole_eV": {"r²SCAN": 0.36, "LAK": 0.39, "HSE06": 0.41}}, {"line": "Ga 2p of atom 28", "is": "the nearest metal to an H on metal", "neighbours": "O at 1.80, 1.81 and 1.81 Å; H at 1.72 Å; nearest metal Zn at 2.97 Å", "from_the_defect_Å": 1.72, "in_the_perfect_film": "O at 1.82, 1.83, 1.85 and 1.85 Å; nearest metal Zn at 2.87 Å", "moved_from_there_Å": 0.1, "initial-state_shift_in_r²SCAN_eV": 0.32, "of_which_the_change_from_the_perfect_film_eV": 0.72, "shift_with_the_hole_eV": {"r²SCAN": 0.11, "LAK": 0.06, "HSE06": 0.13}}, {"line": "Ga 2p of atom 34", "is": "a metal with a share of the trapped electrons", "neighbours": "O at 1.90, 1.91 and 1.95 Å; nearest metal Zn at 2.36 Å", "from_the_defect_Å": 3.81, "in_the_perfect_film": "O at 1.82, 1.84, 1.87 and 1.89 Å; nearest metal In at 2.89 Å", "moved_from_there_Å": 1.36, "s_electrons_gained_in_r²SCAN": 0.13, "initial-state_shift_in_r²SCAN_eV": -0.69, "of_which_the_change_from_the_perfect_film_eV": -0.6, "shift_with_the_hole_eV": {"r²SCAN": -1.29, "LAK": -1.36, "HSE06": -1.42}}, {"line": "Zn 2p of atom 71", "is": "a metal with a share of the trapped electrons", "neighbours": "O at 1.98, 1.99 and 2.02 Å; nearest metal Ga at 2.36 Å", "from_the_defect_Å": 4.23, "in_the_perfect_film": "O at 1.92, 1.96, 2.03 and 2.06 Å; nearest metal Zn at 2.90 Å", "moved_from_there_Å": 0.3, "s_electrons_gained_in_r²SCAN": 0.09, "initial-state_shift_in_r²SCAN_eV": -0.07, "of_which_the_change_from_the_perfect_film_eV": -0.1, "shift_with_the_hole_eV": {"r²SCAN": -0.83, "LAK": -0.91, "HSE06": -0.98}}], "other_atoms_within_4_Å": {"columns": "the atom (and its neighbours), its distance from the defect in Å, its initial-state shift in r²SCAN, and the change in that from the perfect film, in eV", "rows": ["In 9 (4 O and 1 H, was 5 O) 1.83 0.82 0.50", "O 127 (Ga2Zn) 2.58 -0.14 0.25", "Zn 48 (4 O, was 5 O) 2.62 0.30 0.34", "O 114 (Ga2Zn, was InGa2Zn) 2.63 0.57 -0.07", "O 149 (InGaZn) 2.90 0.22 0.20", "O 82 (InGaZn) 2.94 0.07 0.17", "O 129 (InGa2) 2.95 0.21 0.04", "In 11 (5 O) 3.02 0.00 -0.19", "O 125 (InGa2) 3.15 -0.44 -0.10", "O 95 (In2GaZn) 3.29 0.09 -0.17", "O 122 (InZn3) 3.31 -0.13 0.36", "O 102 (InGa2) 3.39 -0.23 -0.01", "O 83 (In2GaZn, was InGaZn) 3.44 0.24 0.29", "O 152 (InGaZn) 3.58 -0.56 -0.41", "Ga 21 (4 O) 3.62 0.31 -0.03", "In 6 (5 O) 3.72 0.29 0.21", "In 4 (5 O) 3.93 0.22 -0.10", "Ga 17 (5 O) 3.94 -0.71 -0.19", "Ga 31 (4 O) 3.96 0.42 0.26", "In 5 (5 O) 3.96 0.26 0.30"]}, "initial-state_shifts_in_r²SCAN_of_the_cell's_95_O": {"mean_change_from_the_perfect_film_of_the_12_within_4_Å_eV": 0.09, "greatest_eV": {"here": 0.84, "at_the_same_sites_in_the_perfect_film": 0.83}, "number_over_+0.8_eV": {"here": 1, "at_the_same_sites_in_the_perfect_film": 1}}, "rough_addition_to_the_shifts_beside_the_defect_if_it_were_alone,_with_no_background_or_free_carriers,_as_a_point_charge_in_the_film's_calculated_static_permittivity_eV": -0.24, "mean_seconds_for_one_hole_on_16_vCPUs,_with_the_last_two_starting_from_r²SCAN's_orbitals": {"the start in PBEsol": 304, "r²SCAN": 531, "LAK": 486, "HSE06": 3346}, "run_times": ["r²SCAN ground state, with core levels and field gradients, in VASP, 2 runs (168 atoms): 757 to 760 s each on 16 vCPUs (AMD EPYC).", "single points with a core hole in r²SCAN, then LAK, then HSE06, in VASP, 4 runs (168 atoms): 4,021 to 5,680 s each on 16 vCPUs (AMD EPYC, Intel Xeon).", "LAK ground state, with core levels and field gradients, in VASP (168 atoms): 1,033 s on 16 vCPUs (AMD EPYC).", "HSE06 ground state, with core levels and field gradients, in VASP (168 atoms): 3,137 s on 16 vCPUs (Intel Xeon)."]}